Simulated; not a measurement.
{"step": "Ru(dmpd)2* → Ru(CH3C(CH)CHC(CH2)CH3)(dmpd)* + H*", "covered_by": "O*, 12 in the cell, or 7.5 a nm²", "abbreviations": {"dmpd": "2,4-dimethylpentadienyl, C7H11"}, "face": "Ru(0001)", "about": "Part of a network of reactions for the thermal atomic layer deposition of Ru on itself. The slab was cut from the crystal at rev-vdW-DF2's lattice (a = 2.711, c = 4.276 Å), and is 6.4 Å thick, with its lowest 50% of atoms held. In rev-vdW-DF2's tests of this slab with Cl, CO and an adatom, a finer k-mesh than the energies' moved an energy of adsorption by up to 0.01 eV (0.5%), a wider cell (where the site was the same) by 0.01 eV (0.6%), and more held layers by 0.07 eV (3.3%), where the percentages are of those energies' mean size.", "method": "Plane-wave PAW DFT in our DFT code. rev-vdW-DF2 made the structures and vibrations, from starts that learned potentials proposed, and r²SCAN+rVV10, optB88-vdW and RPBE are single points on those structures. optB88-vdW is close kin to rev-vdW-DF2, so their agreement shows little. RPBE has no dispersion, so it binds large fragments too weakly, to the slab and to each other. A star marks what is adsorbed. Energies are electronic, with no zero-point energy unless they say so. PET-MAD ran with D3 dispersion. The slab is Ru100, with its lowest 50 atoms held, in a cell of 1.59 nm² by 27.5 Å, with a dipole correction. Its k-mesh is 2×2 shifted for structures and 3×3 shifted for energies, which are extrapolated from a Gaussian smearing of 0.2 eV. Each energy had a search for lower electronic states. rev-vdW-DF2's also tested for a magnet, and the other methods have spin only where it found one. In a bond or a structure the slab's atoms are marked (s) and the layer's (l), and z is from the slab's highest atom under the layer alone. Atoms count as bonded within 1.22 times the sum of their covalent radii plus 0.1 Å, and hollows of different stacking aren't told apart. Wavenumbers are with the slab held still, so by the reduced mass the stretch of a bond to one of its atoms is too low, by up to about half where that atom is much the lighter. The layer is held still too, so the stretch of a heavy atom's bond to one of its light atoms can be several times too low. The layer's copies are spectators, and whatever the equation names is added to them. Every structure has that same count, which stay whole on the slab but are arranged anew, and its energy is taken against the layer alone, as its own search arranged it, which needn't be the lowest way. What is added can squeeze the spectators into the rest of a small cell, which can cost more than on a wide face at this coverage. Only a metal atom that is added, bare or in a complex, may bond to spectators, and not if one of its ligands is their like. Any other bond to one counts as another species, and so as another step. Whether such a layer would form, or last at a process's temperature, isn't tested here. Each reactant and product is at its lowest found, in a cell of its own with the whole layer. But Ru(dmpd)2* was sought by landing the free molecule, so a lower form may lie behind a barrier. A path may pass through such a form, and the values still count from the given one.", "the_layer_alone_in_rev-vdW-DF2": {"copies_by_their_bonds": {"O to 3 Ru": 12}}, "search": "The learned potential PET-MAD began 18 scans and 40 guesses with the bonds half made, tried tops in 80 further arrangements of the spectators, and refined the lowest. A further search put DFT's top on the clean face among the spectators. Another search began from a low pose of Ru(dmpd)2* that DFT had relaxed. DFT tried only the lowest few paths, and a lower one may exist. Moves between sites, of the spectators too, are taken to be faster than the step.", "known_errors": ["Against 15 barriers of small molecules on Ru, Rh, Ir and NiAl, derived from measurements (three are those of functionals that match molecular beams, one of them RPBE), the mean absolute error was 0.41 eV (46% of the mean size) in rev-vdW-DF2, 0.50 (55%) in r²SCAN+rVV10, 0.35 (39%) in optB88-vdW and 0.16 (18%) in RPBE. On average rev-vdW-DF2 put the 7 from the gas 0.56 eV (77%) too low, the 5 splittings on the surface 0.29 eV (31%) too low and the 3 recombinations 0.28 eV (22%) too high. In rev-vdW-DF2, 29 differences between them of over 0.2 eV (0.87 on average) were 58% off, and 86% had the right sign. So rev-vdW-DF2 missed our pass mark (0.2 eV and 25%, with differences under 50% off and 85% right in sign). RPBE met it. Trends between faces are barely tested. No measured case had a halogen, a precursor or a large ligand, or was on Mo or a silicide.", "In all 26 whole reactions that were checked against tabulated enthalpies (of metal halides, carbonyls and RuO₄), all four methods put the way from the gaseous precursor to the film too far uphill, by a mean 1.6 to 1.9 eV a molecule (47% to 57% of the mean size). Their spread doesn't show this error, and how it's shared among the steps is unknown.", "That check is of clean faces. Among spectators only two values were checked, water's binding among O on Ru and CO's barrier to burning among O on Rh (with 0.44 of a layer, against the measured 0.5), and the mean absolute error was 0.18 eV (20% of the mean size) in rev-vdW-DF2, 0.33 (37%) in r²SCAN+rVV10, 0.18 (21%) in optB88-vdW and 0.27 (30%) in RPBE. These are too few for a pass.", "A lower arrangement may exist. A fragment that is no step's reactant has seldom had such a start.", "Of 161 random states and tops on covered faces, a search twice as long from another seed found one lower by over 0.1 eV for 29 (18%), by 1.12 eV at most, and only a higher one for 25. It found one for 1 of the 2 that had none.", "In 14 random cases with no spin in the narrower cells, VASP's r²SCAN+rVV10 gave the saddles' heights over their two ends within 0.008 eV of this program's on average (1.0% of their mean size), and 0.04 eV at worst."], "outcome": "The top is a saddle that was converged on DFT's forces, with a negative curvature along its mode. DFT relaxations from its two sides gave the structures before and after it. Those could stop at 0.05 eV/Å, so either may be a shelf and no true minimum.", "top_above_the_reactants_eV": {"covered": {"rev-vdW-DF2": 0.33, "r²SCAN+rVV10": 0.27, "optB88-vdW": 0.52, "RPBE": 1.22, "range": "0.95 eV, 162% of their mean size (0.25 eV without RPBE)"}, "clean": {"rev-vdW-DF2": 0.23, "r²SCAN+rVV10": 0.25, "optB88-vdW": 0.29, "RPBE": 0.35}}, "top_above_the_free_molecule_eV": {"covered": {"rev-vdW-DF2": -0.78, "r²SCAN+rVV10": -1.17, "optB88-vdW": -0.8, "RPBE": 1.99, "range": "3.16 eV, 267% of their mean size (0.39 eV without RPBE)", "signs": "differ, but only by RPBE's"}, "clean": {"rev-vdW-DF2": -1.23, "r²SCAN+rVV10": -1.71, "optB88-vdW": -1.13, "RPBE": 1.31}}, "rise_of_the_top_from_the_clean_face_eV": {"rev-vdW-DF2": 0.44, "r²SCAN+rVV10": 0.54, "optB88-vdW": 0.33, "RPBE": 0.68, "range": "0.35 eV, 70% of their mean size (0.21 eV without RPBE)", "signs": "agree"}, "rates": {"about": "By transition-state theory, at kT/h over the highest in free energy of the top and the two sides, with no tunnelling, diffusion or count of equivalent paths. Where two fragments meet, a constant is per site, and is to be multiplied by both coverages. The adsorbate's atoms vibrate harmonically on a rigid slab, with imaginary modes and those under 50 cm⁻¹ raised to that, which understates the entropy of what is loosely bound. They leave out the layer's own vibrations and the entropy of its arrangements. The products apart have no energy here, so no rise to them is counted.", "°C": [200, 300, 400], "forward": {"rev-vdW-DF2_zero_point_change_to_the_top_eV": -0.27, "rev-vdW-DF2_prefactor_over_the_top_at_300_°C_per_s": "1.0e+13", "log10_rate_constant_per_s": {"rev-vdW-DF2": [12.3, 12.5, 12.7], "r²SCAN+rVV10": [12.9, 13.0, 13.1], "optB88-vdW": [10.3, 10.9, 11.3], "RPBE": [2.8, 4.7, 6.0], "range": [10.1, 8.3, 7.1], "range_without_RPBE": [2.6, 2.1, 1.8]}}, "from_the_gas": {"about": "Of an ideal gas that is trapped at every collision, and then either leaves or takes this step, on 15 sites a nm². It assumes a free way to where the path begins, which may be a ready hole in the layer, so the real chance may be orders of magnitude lower.", "collisions_per_site_and_s_at_10_Pa": [4700.0, 4300.0, 4000.0], "log10_chance_per_collision_if_the_way_in_is_free": {"rev-vdW-DF2": [0.0, 0.0, 0.0], "r²SCAN+rVV10": [0.0, 0.0, 0.0], "optB88-vdW": [0.0, 0.0, 0.0], "RPBE": [-24.5, -21.0, -18.5], "range": [24.5, 21.0, 18.5], "range_without_RPBE": [0.0, 0.0, 0.0]}}}, "in_rev-vdW-DF2": {"apart": {"Ru(dmpd)2*": "C to 1 Ru"}, "along_the_path": {"before": {"eV_against_the_top_on_the_structures_mesh": -0.19, "parting_C31–H32_Å": 1.18, "bonded": "C to 3 Ru"}, "top": {"eV_against_the_top_on_the_structures_mesh": 0.0, "parting_C31–H32_Å": 1.55, "bonded": "C to 1 Ru; C to 3 Ru; H to 1 Ru (×2)"}, "after": {"eV_against_the_top_on_the_structures_mesh": -0.73, "parting_C31–H32_Å": 3.19, "bonded": "C to 1 Ru; C to 3 Ru; H to 3 Ru; H to 1 Ru"}}, "at_the_top": {"bonds_to_the_slab_Å": {"C20–Ru(s)": [2.38], "C31–Ru(s)": [2.17, 2.18, 2.27], "H32–Ru(s)": [1.86], "H33–Ru(s)": [1.91]}, "own_bonds_Å": {"Ru1–C2": 2.18, "Ru1–C5": 2.19, "C2–C5": 1.43, "C5–C6": 1.51, "Ru1–C10": 2.23, "C5–C10": 1.44, "Ru1–C12": 2.22, "C10–C12": 1.42, "Ru1–C13": 2.13, "C12–C13": 1.44, "C12–C16": 1.5, "Ru1–C20": 2.33, "Ru1–C23": 2.28, "C20–C23": 1.42, "C23–C24": 1.5, "Ru1–C28": 2.22, "C23–C28": 1.42, "Ru1–C30": 2.35, "C28–C30": 1.44, "C30–C31": 1.47, "Ru1–H32": 1.91, "C31–H33": 1.17, "C30–C34": 1.52}, "bader_charge_e": 0.24, "bader_charges_e": {"Ru1": 0.71, "C2": -0.11, "C5": -0.07, "C6": 0.02, "C10": -0.1, "C12": -0.05, "C13": -0.11, "C16": 0.02, "C20": -0.27, "C23": -0.03, "C24": 0.03, "C28": -0.08, "C30": -0.09, "C31": -0.38, "C34": 0.02}, "work_function_eV": {"the_layer_alone": 6.06, "with_it": 4.31}, "wavenumbers_cm-1": "582i 43 56 58 78 87 111 123 136 147 153 173 177 182 191 207 224 234 248 255 277 305 343 363 384 393 398 410 416 430 440 447 507 513 524 542 590 591 623 770 789 817 824 841 846 854 873 879 917 931 940 966 970 976 980 984 990 996 1002 1007 1011 1013 1041 1047 1128 1185 1203 1265 1271 1330 1342 1354 1355 1356 1358 1360 1369 1406 1412 1416 1423 1429 1432 1434 1438 1446 1449 1474 1480 1486 2224 2611 2934 2935 2945 2949 2991 2998 3010 3012 3014 3026 3027 3035 3036 3040 3044 3063 3093 3096 3123", "to_the_nearest_spectators_Å": ["H22–O(l) 2.31", "H26–O(l) 2.31", "H37–O(l) 2.44"], "structure_Å": "Ru1 0.00 0.00 3.55; C2 1.19 -0.52 5.29; H3 0.60 -0.33 6.19; H4 2.22 -0.15 5.36; C5 1.01 -1.69 4.50; C6 2.20 -2.43 3.94; H7 3.07 -1.77 3.81; H8 2.51 -3.21 4.66; H9 1.98 -2.93 2.99; C10 -0.30 -2.14 4.12; H11 -0.33 -3.00 3.44; C12 -1.52 -1.44 4.29; C13 -1.55 -0.18 4.99; H14 -1.18 -0.09 6.01; H15 -2.46 0.42 4.81; C16 -2.75 -1.97 3.61; H17 -2.52 -2.68 2.80; H18 -3.37 -2.49 4.36; H19 -3.37 -1.16 3.19; C20 -1.36 1.37 2.24; H21 -1.00 0.49 1.64; H22 -2.43 1.37 2.47; C23 -0.53 2.16 3.08; C24 -1.18 3.19 3.97; H25 -2.21 2.90 4.22; H26 -1.22 4.14 3.43; H27 -0.60 3.33 4.90; C28 0.87 2.01 3.16; H29 1.36 2.64 3.91; C30 1.78 1.11 2.49; C31 1.54 0.08 1.47; H32 0.31 -0.79 1.84; H33 2.37 -0.71 1.68; C34 3.19 1.20 3.05; H35 3.85 0.41 2.66; H36 3.18 1.15 4.14; H37 3.64 2.17 2.77; Ru(s) -1.16 1.59 -0.12; Ru(s) 0.21 -0.77 -0.03; Ru(s) 2.89 -0.75 -0.15; Ru(s) 1.60 1.58 -0.10; O(l) -3.75 0.03 1.13; O(l) -1.21 4.64 1.17; O(l) 5.53 2.32 1.22"}}, "notes": ["In RPBE the reactant lies above the free molecule at this structure, so barriers and rates from that state mean little there."], "doubts": ["The barrier to getting through the layer from the gas has no estimate here, and may be what limits this step."], "run_times": ["a search for a fragment's layers with the learned potential PET-MAD (137 atoms): 3,325 s on 16 vCPUs (AMD EPYC).", "anneals by molecular dynamics, and relaxations with a learned potential, and not DFT (112 atoms): 113 s on one shared H100.", "relaxations with a learned potential, and not DFT (112 atoms): 1 s on one shared H100.", "rev-vdW-DF2 relaxation of a slab in our DFT code, 4 runs (112 atoms): 83 to 99 s each on 16 vCPUs (AMD EPYC).", "rev-vdW-DF2 single point on a slab in our DFT code, with a search for lower electronic states, 3 runs (112 atoms): 66 to 700 s each on 16 vCPUs (AMD EPYC).", "a search for a fragment's poses with the learned potential PET-MAD (137 atoms): 585 s on 16 vCPUs (AMD EPYC).", "a search for a step's saddles with the learned potential PET-MAD, 4 runs (137 to 149 atoms): 700 to 2,337 s each on 16 vCPUs (AMD EPYC, Intel Xeon).", "a search for a fragment's poses among spectators with the learned potential PET-MAD (149 atoms): 467 s on 16 vCPUs (AMD EPYC).", "rev-vdW-DF2 search for a saddle and its ends in our DFT code, with the learned potential PET-MAD choosing the steps, 4 runs (149 atoms): 1,356 to 10,766 s each on 16 vCPUs (AMD EPYC, Intel Xeon).", "r²SCAN+rVV10 single point on a slab in our DFT code, with a search for lower electronic states, 2 runs (112 to 149 atoms): 411 to 512 s each on 16 vCPUs (AMD EPYC).", "optB88-vdW single point on a slab in our DFT code, with a search for lower electronic states, 2 runs (112 to 149 atoms): 93 to 192 s each on 16 vCPUs (AMD EPYC).", "RPBE single point on a slab in our DFT code, with a search for lower electronic states, 2 runs (112 to 149 atoms): 111 to 126 s each on 16 vCPUs (AMD EPYC).", "a run of our DFT code that needed more memory (149 atoms): 424 s on 16 vCPUs (AMD EPYC).", "rev-vdW-DF2 single point on a slab in our DFT code, with a search for lower electronic states (149 atoms): 626 s on 32 vCPUs (AMD EPYC).", "rev-vdW-DF2 force constants of an adsorbate by finite differences in our DFT code, 7 runs (149 atoms): 1,035 to 3,985 s each on 16 vCPUs (AMD EPYC, Intel Xeon)."]}